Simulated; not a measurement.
{"formula": "TlHg2InF8", "space_group": "P-1", "property": "orbital make-up of the electronic states", "method": {"name": "r²SCAN, with Löwdin's projections of the states", "program": "our DFT code", "known_error": "In our tests on 61 crystals, our DFT code and VASP agreed within 0.05 eV on a centre and 1 point on a share nine times in ten, but another choice of orbitals often changes a share by 10 to 60% of itself, and typically moves a centre by 0.1 eV, or by 0.3 for an early metal's d and 0.7 for a metal's p."}, "notes": ["Our DFT code projects the states on free atoms' orbitals, made orthogonal by Löwdin's method, and our own script averages over energy, so counts and shares are approximate.", "A shell's centre is the mean energy of the middle 80% of its filled states, over all its element's atoms, and its marks are the means around their 10% and 90% points. Its count includes its share of the bonds, so a formally empty shell has one too.", "What a shell has below the lowest energy that is counted, as in the 2s bands of N, O and F, is left out, so its count can be short.", "Energies are from the valence-band top, and states are counted down to −12 eV, or −17 for Tl 6s, Hg 5d and In 5s. A shell may have gaps between its marks, so its centre is a mean and needn't be a level. Weight in a distant band can pull a mark far out, and the centre too.", "The shares of the highest filled and the lowest empty state are means over any states that are degenerate with them. Those within 0.3 eV can differ, since a flatter band nearby can outweigh that state.", "These states are calculated without spin–orbit coupling, which would split Hg 5d, In 5p and Tl 6p.", "The remaining notes are on the crystal's structure and ground state.", "Without spin–orbit coupling, the gap in r²SCAN of a halide of Tl or Pb is typically about 10% too narrow."], "caution": "Some of these results are doubtful; see the notes after them.", "values": {"filled_shells": {"Tl 6s": {"electrons_per_atom": 1.9, "centre_eV": -1.92, "lower_mark_eV": -5.0, "upper_mark_eV": -0.1}, "Tl 6p": {"electrons_per_atom": 0.4, "centre_eV": -3.52, "lower_mark_eV": -5.3, "upper_mark_eV": -2.3}, "Hg 5d": {"electrons_per_atom": 9.9, "centre_eV": -5.14, "lower_mark_eV": -6.4, "upper_mark_eV": -2.6}, "In 5s": {"electrons_per_atom": 0.4, "centre_eV": -6.05, "lower_mark_eV": -6.9, "upper_mark_eV": -3.8}, "In 5p": {"electrons_per_atom": 0.5, "centre_eV": -4.39, "lower_mark_eV": -6.0, "upper_mark_eV": -2.8}, "F 2p": {"electrons_per_atom": 5.6, "centre_eV": -3.54, "lower_mark_eV": -5.8, "upper_mark_eV": -2.2}}, "shares_within_0.3_eV_of_the_valence_band_top_percent": {"Tl 6s": 57, "F 2p": 39, "Hg 5d": 1, "In 5p": 1, "Tl 6p": 1, "the rest": 2}, "shares_within_0.3_eV_of_the_conduction_band_bottom_percent": {"F 2p": 21, "In 5s": 7, "Tl 6p": 7, "Tl 6s": 6, "Hg 5d": 3, "In 5p": 2, "the rest": 54}, "shares_of_the_highest_filled_state_percent": {"Tl 6s": 57, "F 2p": 40, "Hg 5d": 1, "In 5p": 1, "the rest": 1}, "shares_of_the_lowest_empty_state_percent": {"F 2p": 20, "Tl 6s": 13, "In 5s": 10, "Hg 5d": 3, "the rest": 54}}, "structure": {"cell": {"a": 4.665, "b": 5.481, "c": 7.744, "alpha": 96.78, "beta": 92.45, "gamma": 91.22}, "sites": [["Tl", "1a", 0, 0, 0], ["Hg", "2i", 0.4598, 0.4733, 0.7528], ["In", "1b", 0, 0, 0.5], ["F", "2i", 0.0947, 0.7426, 0.2885], ["F", "2i", 0.1329, 0.7803, 0.6829], ["F", "2i", 0.3791, 0.2318, 0.5144], ["F", "2i", 0.4839, 0.2673, 0.0221]], "relaxed_in": "r²SCAN", "starting_structure": "a calculated one from the Alexandria database"}, "ground_state": {"method": "r²SCAN", "program": "our DFT code", "energy_above_hull_meV_per_atom": 60, "magnetic_order": "none"}, "notes_on_the_results": {"notes": ["The rest of the states lies in shells that aren't named, such as most elements' outer s, or in no orbital, as between the atoms. At the conduction-band bottom it is so large that the named shells are a poor description. Most metals' empty p shells aren't projected on, so their neighbours' counts and shares take in part of that weight."]}, "run_times": {"this_property": ["Our DFT code, r²SCAN single point with density of states (12 atoms, 120 k-points, 960-point k-mesh for the density of states): 21 s on 16 vCPUs (AMD EPYC)."]}}